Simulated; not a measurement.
{"formula": "Ba2SrAg6", "space_group": "P6/mmm", "property": "orbital make-up of the electronic states", "method": {"name": "r²SCAN, with Löwdin's projections of the states", "program": "our DFT code", "known_error": "In our tests on 61 crystals, our DFT code and VASP agreed within 0.05 eV on a centre and 1 point on a share nine times in ten, but another choice of orbitals often changes a share by 10 to 60% of itself, and typically moves a centre by 0.1 eV, or by 0.3 for an early metal's d and 0.7 for a metal's p."}, "notes": ["Our DFT code projects the states on free atoms' orbitals, made orthogonal by Löwdin's method, and our own script averages over energy, so counts and shares are approximate.", "A shell's centre is the mean energy of the middle 80% of its filled states, over all its element's atoms, and its marks are the means around their 10% and 90% points. Its count includes its share of the bonds, so a formally empty shell has one too.", "Energies are from the Fermi level, and states are counted down to −12 eV, or −17 for Ba 5p. A shell may have gaps between its marks, so its centre is a mean and needn't be a level. Weight in a distant band can pull a mark far out, and the centre too.", "Densities of states are of both spins, and are converged to about 5%, except beside narrow peaks and in dips. Those at the Fermi level are averaged over about 0.1 eV, so beside a steep edge they take in its tail.", "The empty d shells of Ba and Sr are projected on for the shares, and not for the counts.", "The d shells of Ba and Sr are wide enough to take in part of the neighbours' states, so their weight at the Fermi level can be too high.", "These states are calculated without spin–orbit coupling, which would split Ba 5p."], "caution": "Some of these results are doubtful; see the notes after them.", "structure": {"cell": {"a": 8.348, "c": 4.294}, "sites": [["Ba", "2c", "1/3", "2/3", 0], ["Sr", "1a", 0, 0, 0], ["Ag", "6k", 0.3309, 0, 0.5]], "relaxed_in": "r²SCAN", "starting_structure": "a calculated one from the Alexandria database"}, "values": {"filled_shells": {"Ba 5p": {"electrons_per_atom": 6.0, "centre_eV": -14.16, "lower_mark_eV": -14.3, "upper_mark_eV": -14.0}, "Ag 4d": {"electrons_per_atom": 9.9, "centre_eV": -4.93, "lower_mark_eV": -5.7, "upper_mark_eV": -4.1}}, "states_at_the_fermi_level_per_eV_per_atom": 0.34, "mean_states_per_eV_per_atom_in_ranges_from_the_fermi_level": {"−1.5 to 0 eV": 0.3, "−0.3 to 0 eV": 0.3, "0 to 0.3 eV": 0.44, "0 to 1.5 eV": 0.73}, "shares_at_the_fermi_level_percent": {"Ba 5d": 33, "Sr 4d": 12, "Ag 4d": 4, "the rest": 51}, "states_at_the_fermi_level_per_eV_per_atom_of_its_element": {"Ba 5d": 0.51, "Sr 4d": 0.37, "Ag 4d": 0.022}}, "ground_state": {"method": "r²SCAN", "program": "our DFT code", "energy_above_hull_meV_per_atom": 10, "magnetic_order": "none"}, "notes_on_the_results": {"notes": ["Within 1.5 eV of the Fermi level the density of states, per eV and atom and averaged over about 0.1 eV, is highest (1.10) at +1.35 eV. Within 1.5 eV of the Fermi level it is lowest (0.27) at −0.30 eV.", "The rest of the states lies in shells that aren't named, such as most elements' outer s, or in no orbital, as between the atoms. At the Fermi level it is so large that the named shells are a poor description. Most metals' empty p shells aren't projected on, so their neighbours' counts and shares take in part of that weight."]}, "run_times": {"this_property": ["Our DFT code, r²SCAN single point with density of states, 2 runs (9 atoms, 200 k-points, 1,215-point k-mesh for the density of states): 16 to 18 s each on 16 vCPUs (AMD EPYC).", "Of these, the runs added for the analysis of the shells (methods run: r²SCAN) used 4.3 vCPU-minutes.", "Of these, the runs added for the analysis of the Fermi level (methods run: r²SCAN) used 4.8 vCPU-minutes.", "A calculation may also rest on runs that weren't added for it."]}}